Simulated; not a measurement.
{"formula": "Zn2OS", "space_group": "I-42d", "property": "point defect", "of": {"defect": "interstitial H"}, "method": {"name": "HSE06 supercell at one k-point, with the atoms held where r²SCAN left them after a search in PBEsol, and corrected for its size", "program": "VASP 6.6.1, with our DFT code for the band gap and the permittivities, and pydefect 0.10.1 for the correction", "known_error": "Hydrogen's levels were 0.09 eV from measured ones on average in eight semiconductors."}, "notes": ["Charges from +1 to −1 were calculated, in a supercell of 64 atoms whose images lie 9.9 Å apart. There, at one mean-value k-point, away from Γ, VASP relaxed eleven defect structures with PBEsol, and then, with r²SCAN, the best at each charge that the defect held. A relaxation stops, often at its first step in the second functional, once it is predicted to gain under 4 meV more in the first or 8 meV in the second, and that gain is counted. One that runs out of steps may have up to 50 meV left. The size correction (after Kumagai and Oba) uses a static permittivity of 9.4 to 9.7 by axis.", "Only its likeliest places were calculated, so a lower one may have been missed. Only the nearest neighbours are listed, so longer bonds may be left out.", "The remaining notes are on the crystal's structure and ground state.", "The gap of an oxide of Zn, Cd, In or tetravalent Sn in r²SCAN is often half the real one."], "caution": "Some of these results are doubtful; see the notes after them.", "structure": {"cell": {"a": 4.958, "c": 9.901}, "sites": [["Zn", "8d", 0.1943, 0.25, 0.125], ["O", "4a", 0, 0, 0], ["S", "4b", 0, 0, 0.5]], "relaxed_in": "r²SCAN", "starting_structure": "a calculated one from the Open Quantum Materials Database"}, "values": {"host_band_gap_eV": 2.56, "stable_charges": [1, 0], "transition_levels": [{"charges": "+1/0", "above_valence_band_eV": 2.53, "below_conduction_band_eV": 0.03, "kind": "shallow donor"}]}, "ground_state": {"method": "r²SCAN", "program": "our DFT code", "energy_above_hull_meV_per_atom": 65, "magnetic_order": "none"}, "notes_on_the_results": {"notes": ["VASP then ran HSE06 on three of the defect's structures and on the perfect cell, with the atoms held. Those are the states that were stable in r²SCAN or might become so, and the hybrid hasn't tested any other charge. The valence-band top is the perfect cell's highest level, moved by r²SCAN's step from its k-point to the true top, and the gap of 2.6 eV is HSE06's by our DFT code.", "As the Fermi level rises through the gap, the defect's charge goes from +1 to 0. (+1/0) is shallow: no deeper state of its electron was found, and a hydrogen-like model with a calculated band mass of 0.19 free-electron masses binds it by roughly 0.029 eV. No negative state was found to be stable in the gap (though the crossing (+1/−1) lies only 0.07 eV inside the conduction band).", "Counting from the valence-band top, the study from r²SCAN's energies, in the same gap, has (+1/−1) at 2.53 eV.", "At a charge of +1, it has 1 O at 0.97 Å, and one Zn atom has moved 0.9 Å away from it.", "A shallow level's depth isn't the hybrid's own, since the model takes its mass and permittivity from the study in r²SCAN. HSE06 often makes so wide a gap too narrow, by a few tenths of an eV or, in the widest, by over 2 eV, so levels may lie further from one edge or both than is given, and one just inside the true gap may be missed."]}, "run_times": {"this_property": ["Our DFT code, r²SCAN single point (8 atoms, 75 k-points): 6 s on 4 vCPUs (Intel Xeon).", "Our DFT code, HSE06 single point with band energies (8 atoms, 75 k-points, bands at 1 k-point): 17 s on 16 vCPUs (AMD EPYC).", "Our DFT code, r²SCAN single point with band energies (8 atoms, 147 k-points, bands at 4 k-points): 8 s on 4 vCPUs (AMD EPYC).", "Our DFT code, r²SCAN DFPT Γ-point phonons, permittivity and Born charges with their ground state (8 atoms, 128 k-points, 432-point k-mesh for the density and further k-points of its own for the field's response): 28 s on 16 vCPUs (AMD EPYC).", "pydefect, finite-size charge corrections, 13 runs: 2 to 3 s each on 4 vCPUs, summing to 30 s.", "Its runs, timed or not, include those on the perfect crystal, and the semilocal search for the defect's structures."]}}